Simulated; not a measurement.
{"series": "CCHCH2CHC*, on the clean faces of conductors", "what_changes": "the face", "about": "These values are gathered from the members' own records, and the series may have further members that aren't given here. A pair of members is compared in the methods that have both. The methods disagree on it if two put it in opposite orders, each by more than any stated margin, and it's otherwise too close to tell if one is within that margin. Signs are counted likewise. A percentage is null where the mean size is within the margin. Agreement between methods doesn't show that they're right.", "quantities": [{"quantity": "the energy of 5 CH4(g) → CCHCH2CHC* + 8 H2(g), in eV", "methods_and_checks": ["Plane-wave PAW DFT. rev-vdW-DF2 made the structures and vibrations, from starts that learned potentials proposed, and r²SCAN+rVV10, optB88-vdW and RPBE are single points on those structures. optB88-vdW is close kin to rev-vdW-DF2, so their agreement shows little, and RPBE has no dispersion, so it binds large fragments too weakly. A star marks what is adsorbed. Each fragment is alone in its cell on a clean face, where a film that grows is crowded and rough. Energies are electronic, with no zero-point energy unless they say so. Against 9 binding energies of H, O and small molecules on Ru, Rh and Ir, derived from measurements, the mean absolute error was 0.33 eV (29% of the mean size) in rev-vdW-DF2, 0.49 (43%) in r²SCAN+rVV10, 0.33 (29%) in optB88-vdW and 0.29 (25%) in RPBE. In rev-vdW-DF2, all of them were too strong. RPBE's error is mostly that of NH₃ and two alkanes, which it binds too weakly or not at all. In rev-vdW-DF2, 7 differences between them of over 0.2 eV (0.61 on average) were 25% off, and 100% had the right sign. So rev-vdW-DF2 missed our pass mark (0.2 eV and 25%, with differences under 50% off and 85% right in sign). Trends between faces are barely tested. No measured case had a halogen, a precursor or a large ligand, or was on Mo or a compound."], "members": [{"member": "Ir(111)", "rev-vdW-DF2": 3.71, "r²SCAN+rVV10": 4.03, "optB88-vdW": 3.92, "RPBE": 5.52}, {"member": "Pt(111)", "rev-vdW-DF2": 4.37, "r²SCAN+rVV10": 4.55, "optB88-vdW": 4.58, "RPBE": 6.28}], "agreement": {"margin": 0.05, "all methods but RPBE": {"on_each_member's_sign": {"agree": 2, "disagree": 0}, "on_each_pair's_order": {"agree": 1, "disagree": 0}}, "all methods": {"on_each_member's_sign": {"agree": 2, "disagree": 0}, "on_each_pair's_order": {"agree": 1, "disagree": 0}}, "r²SCAN+rVV10 against rev-vdW-DF2": {"on_each_member's_sign": {"agree": 2, "disagree": 0}, "on_each_pair's_order": {"agree": 1, "disagree": 0}, "mean_difference": 0.25, "mean_absolute_difference_as_percent_of_the_mean_size": 6.2, "mean_absolute_difference_in_changes_between_members_as_percent_of_their_mean_size": 21.2}, "optB88-vdW against rev-vdW-DF2": {"on_each_member's_sign": {"agree": 2, "disagree": 0}, "on_each_pair's_order": {"agree": 1, "disagree": 0}, "mean_difference": 0.21, "mean_absolute_difference_as_percent_of_the_mean_size": 5.2, "mean_absolute_difference_in_changes_between_members_as_percent_of_their_mean_size": 0.0}, "RPBE against rev-vdW-DF2": {"on_each_member's_sign": {"agree": 2, "disagree": 0}, "on_each_pair's_order": {"agree": 1, "disagree": 0}, "mean_difference": 1.86, "mean_absolute_difference_as_percent_of_the_mean_size": 46.0, "mean_absolute_difference_in_changes_between_members_as_percent_of_their_mean_size": 15.2}}}]}